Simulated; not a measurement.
{"fragment": "I", "formula": "I", "covered_by": "Cl*, 9 in the cell, or 7.8 a nm²", "face": "NiSi₂(111)", "about": "Part of a network of reactions for the thermal atomic layer deposition of NiSi2 on itself. The slab was cut from the crystal at rev-vdW-DF2's lattice (a = 5.437 Å), and is 10.9 Å thick, with its lowest 50% of atoms held and Si outermost. In rev-vdW-DF2 it had the lowest surface energy of 18 endings of 9 low-index faces that aren't polar, each in its smallest cell, at chemical potentials midway between those of the film's equilibria with its two neighbouring solids. In rev-vdW-DF2's tests of this slab with Cl, CO and an adatom, a finer k-mesh than the energies' moved an energy of adsorption by up to 0.02 eV (2.5%), a wider cell (where the site was the same) by 0.009 eV (1.1%), and more held layers by 0.01 eV (1.2%), where the percentages are of those energies' mean size.", "method": "Plane-wave PAW DFT in our DFT code. rev-vdW-DF2 made the structures and vibrations, from starts that learned potentials proposed, and r²SCAN+rVV10, optB88-vdW and RPBE are single points on those structures. optB88-vdW is close kin to rev-vdW-DF2, so their agreement shows little. RPBE has no dispersion, so it binds large fragments too weakly, to the slab and to each other. A star marks what is adsorbed. Energies are electronic, with no zero-point energy unless they say so. PET-MAD ran with D3 dispersion. The slab is Ni36Si72, with its lowest 54 atoms held, in a cell of 1.15 nm² by 27.5 Å, with a dipole correction. Its k-mesh is 2×2 shifted for structures and 3×3 shifted for energies, which are extrapolated from a Gaussian smearing of 0.2 eV. Each energy had a search for lower electronic states. rev-vdW-DF2's also tested for a magnet, and the other methods have spin only where it found one. In a bond or a structure the slab's atoms are marked (s) and the layer's (l), and z is from the slab's highest atom under the layer alone. Atoms count as bonded within 1.22 times the sum of their covalent radii plus 0.1 Å, and hollows of different stacking aren't told apart. Wavenumbers are with the slab held still, so by the reduced mass the stretch of a bond to one of its atoms is too low, by up to about half where that atom is much the lighter. The layer is held still too, so the stretch of a heavy atom's bond to one of its light atoms can be several times too low. The layer's copies are spectators, and whatever the equation names is added to them. Every structure has that same count, which stay whole on the slab but are arranged anew, and its energy is taken against the layer alone, as its own search arranged it, which needn't be the lowest way. What is added can squeeze the spectators into the rest of a small cell, which can cost more than on a wide face at this coverage. Only a metal atom that is added, bare or in a complex, may bond to spectators, and not if one of its ligands is their like. Any other bond to one counts as another species, and so as another step. Whether such a layer would form, or last at a process's temperature, isn't tested here.", "the_layer_alone_in_rev-vdW-DF2": {"copies_by_their_bonds": {"Cl to 1 Si": 9}}, "known_errors": ["Against 9 binding energies of H, O and small molecules on Ru, Rh and Ir, derived from measurements, the mean absolute error was 0.33 eV (29% of the mean size) in rev-vdW-DF2, 0.49 (43%) in r²SCAN+rVV10, 0.33 (29%) in optB88-vdW and 0.29 (25%) in RPBE. In rev-vdW-DF2, all of them were too strong. RPBE's error is mostly that of NH₃ and two alkanes, which it binds too weakly or not at all. In rev-vdW-DF2, 7 differences between them of over 0.2 eV (0.61 on average) were 25% off, and 100% had the right sign. So rev-vdW-DF2 missed our pass mark (0.2 eV and 25%, with differences under 50% off and 85% right in sign). Trends between faces are barely tested. No measured case had a halogen, a precursor or a large ligand, or was on Mo or a compound.", "That check is of clean faces. Among spectators only two values were checked, water's binding among O on Ru and CO's barrier to burning among O on Rh (with 0.44 of a layer, against the measured 0.5), and the mean absolute error was 0.18 eV (20% of the mean size) in rev-vdW-DF2, 0.33 (37%) in r²SCAN+rVV10, 0.18 (21%) in optB88-vdW and 0.27 (30%) in RPBE. These are too few for a pass.", "A lower arrangement may exist. A fragment that is no step's reactant has seldom had such a start.", "Of 161 random states and tops on covered faces, a search twice as long from another seed found one lower by over 0.1 eV for 29 (18%), by 1.12 eV at most, and only a higher one for 25. It found one for 1 of the 2 that had none.", "In 14 random cases with no spin in the narrower cells, VASP's r²SCAN+rVV10 gave the saddles' heights over their two ends within 0.008 eV of this program's on average (1.0% of their mean size), and 0.04 eV at worst."], "search": "The learned potential PET-MAD relaxed 65 starts, and then 32 changes to the lowest. Another learned potential relaxed the lowest again. DFT relaxed 3 of the proposed structures.", "reaction": "I(g) → I*", "its_energy_eV": {"covered": {"rev-vdW-DF2": -1.03, "r²SCAN+rVV10": -0.96, "optB88-vdW": -1.04, "RPBE": 0.05, "range": "1.09 eV, 142% of their mean size (0.08 eV without RPBE)", "signs": "differ, but only by RPBE's"}, "clean": {"rev-vdW-DF2": -2.51, "r²SCAN+rVV10": -2.59, "optB88-vdW": -2.53, "RPBE": -2.07}}, "rise_from_the_clean_face_eV": {"rev-vdW-DF2": 1.48, "r²SCAN+rVV10": 1.63, "optB88-vdW": 1.5, "RPBE": 2.12, "range": "0.64 eV, 38% of their mean size (0.15 eV without RPBE)", "signs": "agree"}, "in_rev-vdW-DF2": {"bonded": "I to 1 Si", "bonded_on_the_clean_face": "I to 1 Si", "bonds_to_the_slab_Å": {"I1–Si(s)": [2.47]}, "bader_charge_e": -0.35, "work_function_eV": {"the_layer_alone": 5.79, "with_it": 5.61}, "to_the_nearest_spectators_Å": ["I1–Cl(l) 3.89", "I1–Cl(l) 3.95", "I1–Cl(l) 3.97"], "structure_Å": "I1 0.00 0.00 2.50; Si(s) 0.02 0.02 0.03; Cl(l) 1.99 -3.31 2.06; Cl(l) -1.74 -3.51 2.02; Cl(l) 1.97 3.41 2.01"}, "notes_on_the_results": {"doubts": ["I*, with the layer, moves an atom of the slab by about 1.03 Å, so it doesn't simply lie on the face as that was cut."]}, "run_times": ["a search for a fragment's layers with the learned potential PET-MAD (126 atoms): 3,204 s on 16 vCPUs (AMD EPYC).", "anneals by molecular dynamics, and relaxations with a learned potential, and not DFT (117 atoms): 28 s on one shared H100.", "relaxations with a learned potential, and not DFT, 2 runs (117 to 118 atoms): 1 s each on one shared H100.", "rev-vdW-DF2 relaxation of a slab in our DFT code, 5 runs (117 to 118 atoms): 80 to 216 s each on 16 vCPUs (AMD EPYC, Intel Xeon).", "rev-vdW-DF2 single point on a slab in our DFT code, with a search for lower electronic states, 3 runs (117 to 118 atoms): 46 to 485 s each on 16 vCPUs (AMD EPYC, Intel Xeon).", "a search for a fragment's poses with the learned potential PET-MAD (109 atoms): 81 s on 16 vCPUs (Intel Xeon).", "a search for a fragment's poses among spectators with the learned potential PET-MAD (118 atoms): 439 s on 16 vCPUs (Intel Xeon).", "r²SCAN+rVV10 single point on a slab in our DFT code, with a search for lower electronic states, 2 runs (117 to 118 atoms): 304 to 410 s each on 16 vCPUs (AMD EPYC, Intel Xeon).", "optB88-vdW single point on a slab in our DFT code, with a search for lower electronic states, 2 runs (117 to 118 atoms): 81 to 90 s each on 16 vCPUs (AMD EPYC).", "RPBE single point on a slab in our DFT code, with a search for lower electronic states, 2 runs (117 to 118 atoms): 53 to 68 s each on 16 vCPUs (AMD EPYC).", "rev-vdW-DF2 force constants of an adsorbate by finite differences in our DFT code (118 atoms): 113 s on 16 vCPUs (AMD EPYC)."]}